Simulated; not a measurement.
{"formula": "Ti3AsN2", "space_group": "P6_3/mmc", "property": "optical response and colour of a metal", "method": {"name": "r²SCAN", "program": "dft", "known_error": "In our tests on 21 metals, its reflectance near 633 nm missed the measured one by 4 percentage points in the median, but by 19 to 28 in copper, TiN and AuAl₂, and in an earlier test by 38 in VN."}, "notes": ["The spectrum is that of independent particles, without local fields or spin–orbit coupling. The free electrons' damping isn't calculated, but taken as 0.1 eV. The transitions between bands are smeared by 0.1 eV, and their lifetimes, which would smooth peaks and dips, are left out.", "A reflectance is a flat surface's at normal incidence, and the colour is that of its mirror reflection in daylight. They and ε are means over polarisations. The film is free-standing and has that mean ε, and the sunlight is AM1.5G. The sphere is far smaller than the wavelength, and a value for a range is a mean over photon energy.", "The lowest plasmon is taken as the first energy at which ε₁ rises through zero with an ε₂ under 2, or under 5 if that zero is sharp. The strongest peak of energy loss can lie far higher. Over 8 eV ε₁ often grazes zero, so the plasmon can be many eV wide, and another zero could have counted. Its energy hasn't been tested against measurement."], "structure": {"cell": {"a": 3.123, "c": 16.569}, "sites": [["Ti", "2a", 0, 0, 0], ["Ti", "4f", "1/3", "2/3", 0.137], ["As", "2b", 0, 0, 0.25], ["N", "4f", "1/3", "2/3", 0.5731]], "relaxed_in": "r²SCAN", "starting_structure": "a calculated one from the Open Quantum Materials Database"}, "values": {"unscreened_plasma_energy_of_free_electrons_eV": 4.52, "least_unscreened_plasma_energy_over_polarisations_eV": 4.26, "polarisation_of_plasmon_and_onset": "along c", "lowest_plasmon_eV": 16.61, "interband_onset_eV": null, "reflectance_percent": {"450 nm": 61, "550 nm": 62, "633 nm": 68, "650 nm": 69}, "permittivity_at_633_nm": {"ε1": -12, "ε2": 18}, "interband_ε2": {"0.5 eV": 73, "0.75 eV": 56, "1 eV": 58, "1.25 eV": 46, "1.5 eV": 33, "2 eV": 17, "3 eV": 6.6, "5 eV": 7.2}, "plasmonic_quality_−ε1/ε2_at_633_nm": 0.69, "colour_CIELAB": {"L*": 84, "a*": 3, "b*": 3, "C*": 4}, "sunlight_absorbed_by_an_opaque_piece_percent": 33, "daylight_through_a_10_nm_film_percent": 26, "width_of_hyperbolic_range_eV": 0.0, "absorption_of_a_small_sphere_in_water_um2_per_um3": {"400 to 700 nm": 21, "700 to 1350 nm": 3.3}, "mean_interband_ε2_from_800_to_2500_nm": 53}, "ground_state": {"method": "r²SCAN", "program": "dft", "energy_above_hull_meV_per_atom": 99, "magnetic_order": "none"}, "notes_on_the_results": {"notes": ["The free electrons' plasma energy is 4.52 eV (4.3 across c and 5.0 along c). The plasmon is given for light polarised along c, where the crystal conducts best. That polarisation's ε₁ first rises through zero at 0.87 eV, but with an ε₂ of 43 that is too damped to count as a plasmon. The lowest zero that is sharp, or has little loss, is the plasmon at 16.61 eV.", "Up to 8 eV, the mean ε₂ of the transitions between bands has a local peak of 9.9 at 7.1 eV. For light polarised along c, the ε₂ of the transitions between bands is already over 1 at 0.3 eV, the lowest energy that is looked at, so no onset is given. A clear window, in which it stays under 1 just above the plasmon, is looked for only where the plasmon lies under 5 eV.", "Between 0.5 and 5 eV, a small sphere of it in water absorbs with its most prominent peak at 3.29 eV, where its cross-section for each volume is 59 μm² per μm³ and ε is −3.2 + 4.3i for the polarisation that absorbs most. The sphere's plasmon needs ε₁ near −3.5 and a small ε₂.", "From 0.88 eV to 1.10 eV, ε₁ is negative for one polarisation and positive for another, and that is the widest of several such stretches. But to count as hyperbolic it has to be larger in size than ε₂ in both, and no such range is 0.05 eV wide. Within that stretch it comes nearest at 0.96 eV, where ε is −15 + 70i across c and 3.6 + 48i along c."]}, "run_times": {"this_property": ["r²SCAN single point with independent-particle optics (12 atoms, 588 k-points, 139 bands, k·p interpolation between the k-points): 96 s on 4 vCPUs (AMD EPYC)."]}}